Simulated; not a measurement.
{"formula": "NaAl11O17", "space_group": "P6_3/mmc", "property": "relaxed structure and ground state", "method": {"name": "vdW-DF2", "program": "VASP 6.6.1", "in_general": "The crystal is relaxed with density functional theory in VASP, a plane-wave PAW code, using vdW-DF2, a nonlocal van der Waals functional, with spin. DFT starts from a learned potential's guess (PET-MAD or PET-OMat) where that lies near the starting structure, and from the starting structure too where the guess goes far. A few collinear magnetic orders are tried wherever a moment survives, and the relaxation keeps the starting symmetry unless such an order lowers it. All this is at 0 K, for perfectly ordered crystals, without zero-point energy, spin–orbit coupling or a Hubbard U. VASP gives the energies, forces and stresses, and our own optimiser moves the atoms and the cell, with the stress corrected for the finite cutoff.", "caveats": ["Real β-alumina has extra Na and O, disordered in its conducting planes. This is the ideal NaAl₁₁O₁₇."]}, "values": {"volume_Å3_per_atom": 11.17, "density_g_per_cm3": 3.03, "formation_energy_eV_per_atom": -3.309, "band_gap_eV": 4.25, "least_direct_gap_eV": 4.25, "magnetic_order": "none"}, "structure": {"cell": {"a": 5.706, "c": 22.977}, "sites": [["Na", "2c", "1/3", "2/3", 0.25], ["Al", "2a", 0, 0, 0], ["Al", "4f", "1/3", "2/3", 0.5242], ["Al", "4f", "1/3", "2/3", 0.6759], ["Al", "12k", 0.1678, 0.3356, 0.1075], ["O", "2d", "1/3", "2/3", 0.75], ["O", "4e", 0, 0, 0.1409], ["O", "4f", "1/3", "2/3", 0.0561], ["O", "12k", 0.1577, 0.3154, 0.5497], ["O", "12k", 0.4969, 0.9938, 0.1465]], "relaxed_in": "vdW-DF2", "starting_structure": "a calculated one from the Materials Project", "before_relaxation": {"space_group": "P6_3/mmc", "cell": {"a": 5.591, "c": 22.546}, "sites": [["Na", "2c", "1/3", "2/3", 0.25], ["Al", "2a", 0, 0, 0], ["Al", "4f", "1/3", "2/3", 0.525], ["Al", "4f", "1/3", "2/3", 0.6754], ["Al", "12k", 0.1675, 0.335, 0.1068], ["O", "2d", "1/3", "2/3", 0.75], ["O", "4e", 0, 0, 0.1415], ["O", "4f", "1/3", "2/3", 0.0554], ["O", "12k", 0.1571, 0.3142, 0.5499], ["O", "12k", 0.4968, 0.9936, 0.1459]]}}, "notes_on_the_results": {"notes": ["Relaxed NaAl₁₁O₁₇: space group P6_3/mmc, 58 atoms in the primitive cell, 11.17 Å³ per atom, 3.03 g/cm³", "Neighbours: Na has 9 O (6 at 2.88 and 3 at 3.29 Å). Al1 and Al4 have 6 O at 1.83 to 2.09 Å [AlO₆ octahedron, uneven bonds, angles 81 to 102°]. Al2 has 4 O (3 at 1.83 and 1 at 1.85 Å) [AlO₄ tetrahedron]. Al3 has 4 O (1 at 1.70 and 3 at 1.81 Å) [AlO₄ tetrahedron]. O1 has 2 Al at 1.70 Å (180° apart) and 3 Na at 3.29 Å. O2 has 3 Al at 1.83 Å. O3 and O4 have 4 Al at 1.83 to 2.09 Å. O5 has 3 Al (1 at 1.81 and 2 at 1.86 Å) and 1 Na at 2.88 Å. The shortest Al–Al distance is 2.83 Å and Na–Al 3.66 Å.", "Formation energy: −3.309 eV per atom, from bcc Na (space group Im-3m), fcc Al (space group Fm-3m) and O₂ molecules.", "Magnetism: no moments survive from a start with parallel spins.", "Band gap (vdW-DF2): 4.25 eV, direct, at Γ."]}, "run_times": {"this_calculation": ["The learned potential PET-MAD, first guess at the structure, which DFT may not use (58 atoms): 25 s on 4 vCPUs (AMD EPYC).", "VASP, vdW-DF2 single point (58 atoms, 16 k-points, spin-polarised, light settings): 3.3 min on 32 vCPUs (AMD EPYC).", "The learned potential PET-OMat, finite-difference Hessian to precondition DFT's relaxation, 2 runs (58 atoms): 13 to 20 s each on 4 vCPUs (AMD EPYC).", "VASP, vdW-DF2 relaxation, 2 runs (58 atoms): 8.0 min (16 k-points, 4 steps) and 17 min (54 k-points, 3 steps) on 32 vCPUs.", "VASP, vdW-DF2 single point with band energies (58 atoms, 16 k-points, bands at 42 k-points): 8.9 min on 32 vCPUs (AMD EPYC).", "Together these used 20 vCPU-hours."]}}